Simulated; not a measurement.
{"property": "binding energies and charge levels of a defect pair", "host": "wurtzite GaN", "formula": "GaN", "space_group": "P6_3mc", "defect": "In on a site of Ga next to an interstitial Ga", "symbol": "In_Ga–Ga_i", "method": "The defects' values and the gaps are calculated by DFT, and not measured. The main ones are the hybrid HSE06's, with r²SCAN's beside them where those were obtained. The program is the DFT code, a plane-wave PAW code, at 420 eV, with one mean-value k-point in each supercell. In every functional the cell is held at r²SCAN's lattice, and the host's sites and the distances between them are r²SCAN's. At each charge r²SCAN relaxed many starts in the small cell (sites, bonds made or broken, spins and random moves), and the best of those in the main cell. HSE06 then relaxed the best few at the charges that might be stable, with further starts where a carrier might settle on one atom. Charged cells have Kumagai and Oba's correction (Phys. Rev. B 89, 195205), by our own code, with the static permittivity. Band edges are the perfect crystal's in the same functional, a hybrid's from a coarse mesh plus r²SCAN's change to a fine one, and they aren't shifted to the measured gap. As a check of the size, r²SCAN's lowest structures were relaxed again in the large cell. There is no spin–orbit coupling, dispersion term or vibrational energy. Each run's spin is collinear and fixed. Open shells with no net spin were tried only on dangling bonds in a covalent crystal, or where some moments had turned over by themselves. Holes on separate anions were mostly tried only with parallel spins, so their net spin is undecided.", "known_error": "Against 60 measured levels of pairs, most of them in Si and none a deep one in an oxide, this method's HSE06 missed by 0.09 eV on average and by at most 0.42, so close levels or spins may be in the wrong order, and 14 of the 60 came out metastable or at or beyond a band's edge. Against 18 measured binding energies HSE06 missed by 0.21 eV on average and by at most 0.74, nearly always binding too strongly. Other functionals' values weren't checked against measurements. Levels in wide-gap oxides and nitrides are probably less sure, since they move with the share of exact exchange. The large cell moved about 95% of r²SCAN's levels and bindings by 0.09 eV or less, though it tends to move a layered host's further. Searching 61 defects again, with three times the random moves, found a lower state in HSE06 for 5 of them, by 0.2 to 0.5 eV, and at 7 of 183 stable charges.", "definitions": "The two parts are nearest neighbours of their kinds of site, and an interstitial lies beside its partner or on an atom beside it. A binding energy is the separate parts' energy less the pair's, so it's positive where they attract. At a fixed charge the parts share it in the cheapest way that their counted states allow, which may leave a hole (h⁺) or an electron (e⁻) to the crystal. At a given Fermi level each has its own stable charge, and electrons come and go at that level. A neutral defect is the lowest of its neutral state and its charged ones with their carriers given to the crystal, at the band's edge or self-trapped. Each charge has the lowest sites, shape and spin that were found for it, so a level may join states on unlike sites. Levels are thermodynamic. Stable charges, structures and unlabelled values are HSE06's. A level at or just beyond an edge is of a localised state, and may lie inside the real gap, above all where HSE06's is too narrow. Another functional's values are for the same charges, from its own valence band, and may lie outside its own gap. They're left out where no such state was obtained in it, or its lowest isn't counted. A state isn't counted if a carrier has over 30% of its weight spread on the far half of the atoms, so shallow, hydrogen-like levels are missing, and such a donor or acceptor shows as charged across the gap. Nor is one in which the host breaks down at an extreme charge, by joining its anions with more holes than the parts bring or by further atoms leaving their sites, though most that have a milder charge's shape do count, as do most pairs with v_O at +2. Such states weren't searched in full. A state's energy is its cell's less the perfect cell's, with its electrons exchanged at the valence band's top and no reservoir for its atoms. Its nearest atoms are in Å from its middle. An atom's moment is the spin in its share of the cell, which can be a neighbour's dangling bond's. A small v is a vacancy.", "notes_with_values_in_HSE06_unless_they_name_another_method": ["Some of these results are doubtful; see the notes after them."], "band_gap_eV": {"HSE06": 3.2, "r2SCAN": 2.35}, "binding_energies": {"at_fixed_charge": [{"reaction": "In_Ga(0) + Ga_i(+3) → In_Ga–Ga_i(+3)", "binding_eV": {"HSE06": 0.18, "r2SCAN": 0.17, "r2SCAN_in_the_large_cell": 0.23}}, {"reaction": "In_Ga(0) + Ga_i(+1) → In_Ga–Ga_i(+1)", "binding_eV": {"HSE06": 0.16, "r2SCAN": 0.15, "r2SCAN_in_the_large_cell": 0.17}}, {"reaction": "In_Ga(0) + Ga_i(+1) + 2 e⁻ → In_Ga–Ga_i(-1)", "binding_eV": {"HSE06": 0.2}}], "by_fermi_level_in_HSE06": [{"fermi_level": "the valence band's top", "reaction": "In_Ga(0) + Ga_i(+3) → In_Ga–Ga_i(+3)", "binding_eV": {"HSE06": 0.18}}, {"fermi_level": "mid-gap", "reaction": "In_Ga(0) + Ga_i(+3) → In_Ga–Ga_i(+3)", "binding_eV": {"HSE06": 0.18}}, {"fermi_level": "the conduction band's bottom", "reaction": "In_Ga(0) + Ga_i(+1) + 2 e⁻ → In_Ga–Ga_i(-1)", "binding_eV": {"HSE06": 0.2}}], "between_neutral_defects_in_HSE06": {"binding_eV": {"HSE06": 0.16}, "with_their_carriers_in_the_crystal": ["In_Ga–Ga_i(+1)", "Ga_i(+1)"]}}, "stable_charges_in_HSE06": [3, 1, -1], "charge_transition_levels": [{"transition": "(+3/+1)", "above_valence_band_eV": {"HSE06": 2.01, "r2SCAN": 1.43, "r2SCAN_in_the_large_cell": 1.45}, "below_conduction_band_in_HSE06_eV": 1.19}, {"transition": "(+1/-1)", "above_valence_band_eV": {"HSE06": 3.18, "r2SCAN": 2.52, "r2SCAN_in_the_large_cell": 2.5}, "below_conduction_band_in_HSE06_eV": 0.02}], "levels_of_metastable_charges_between": [{"transition": "(+3/+2)", "above_valence_band_eV": {"HSE06": 2.04, "r2SCAN": 1.38, "r2SCAN_in_the_large_cell": 1.4}, "below_conduction_band_in_HSE06_eV": 1.16}, {"transition": "(+2/+1)", "above_valence_band_eV": {"HSE06": 1.98, "r2SCAN": 1.48, "r2SCAN_in_the_large_cell": 1.49}, "below_conduction_band_in_HSE06_eV": 1.22}, {"transition": "(0/-1)", "above_valence_band_eV": {"HSE06": 2.92, "r2SCAN": 2.39}, "below_conduction_band_in_HSE06_eV": 0.28}], "parts_alone": {"In_Ga": {"stable_charges_in_HSE06": [0], "charge_transition_levels": []}, "Ga_i": {"stable_charges_in_HSE06": [3, 2, 1], "charge_transition_levels": [{"transition": "(+3/+2)", "above_valence_band_eV": {"HSE06": 1.97, "r2SCAN": 1.33, "r2SCAN_in_the_large_cell": 1.33}, "below_conduction_band_in_HSE06_eV": 1.23}, {"transition": "(+2/+1)", "above_valence_band_eV": {"HSE06": 2.02, "r2SCAN": 1.51, "r2SCAN_in_the_large_cell": 1.51}, "below_conduction_band_in_HSE06_eV": 1.17}]}}, "states": [{"method": "HSE06", "charge": 3, "stable_for_fermi_levels_eV": [0.0, 2.01], "net_spin_μB": 0, "structure": "One In lies on a 4-fold site of Ga, with 4 N at 2.08 to 2.20 Å. One Ga lies between the sites, with 4 N at 1.92 to 2.31 Å and 6 Ga at 2.38 to 2.62 Å. Those two atoms are 4.11 Å apart.", "energy_eV": {"HSE06": -5599.085}, "of_which_Kumagai_Oba_correction_eV": 2.046, "nearest_atoms": ["In -1.65 0.96 0.76", "Ga 1.65 -0.96 -0.76", "N 0.14 -0.08 0.04", "N 3.11 -0.01 0.10", "N 1.56 -2.69 0.10", "N -1.63 2.93 0.08", "N -3.35 -0.05 0.08", "N -1.62 0.94 2.85", "N 3.06 -1.77 -2.39", "Ga 3.31 0.17 -2.04", "Ga 1.50 -2.96 -2.04", "Ga -0.18 0.10 -2.02", "Ga 3.29 -1.91 0.93", "N 1.56 0.92 -2.45", "N -0.03 -1.81 -2.45", "Ga -0.15 -1.92 0.88", "Ga 1.59 1.08 0.89"], "next_state_found": {"method": "HSE06", "higher_by_eV": {"HSE06": 0.05}, "net_spin_μB": 0, "structure": "One Ga lies between the sites, with 5 N at 1.85 to 2.30 Å and 5 Ga at 2.46 to 2.59 Å. One In lies on a 4-fold site of Ga, with 4 N at 2.09 to 2.22 Å. Those two atoms are 4.24 Å apart. Of the host's other atoms, these have drawn together: Ga–N from 3.23 to 2.17 Å and Ga–Ga from 3.18 to 2.60 Å. Of the host's other atoms, these have drawn apart: Ga–N from 1.95 to 3.08 Å."}}, {"method": "HSE06", "charge": 2, "stable_for_fermi_levels_eV": null, "net_spin_μB": 1, "structure": "One Ga lies between the sites, with 3 N at 1.88 to 2.00 Å and 6 Ga at 2.38 to 2.64 Å. One In lies on a 4-fold site of Ga, with 4 N at 2.09 to 2.16 Å. Those two atoms are 4.11 Å apart. Of the host's other atoms, these have drawn apart: Ga–N from 1.95 to 2.83 Å. Its largest moments, in μB, are 0.30 on Ga, 0.13 on N and 0.13 on N.", "energy_eV": {"HSE06": -5597.048}, "of_which_Kumagai_Oba_correction_eV": 1.008}, {"method": "HSE06", "charge": 1, "stable_for_fermi_levels_eV": [2.01, 3.18], "net_spin_μB": 0, "structure": "One Ga lies between the sites, with 3 N at 1.89 to 2.12 Å and 6 Ga at 2.25 to 2.73 Å. One In lies on a 4-fold site of Ga, with 4 N at 2.09 to 2.16 Å. Those two atoms are 4.17 Å apart. Of the host's other atoms, these have drawn apart: Ga–N from 1.95 to 3.24 Å.", "energy_eV": {"HSE06": -5595.068}, "of_which_Kumagai_Oba_correction_eV": 0.355, "nearest_atoms": ["Ga -1.82 -0.81 -0.62", "In 1.82 0.81 0.62", "N -2.93 -0.15 0.77", "N 0.01 -0.17 -0.05", "N 3.52 -0.19 -0.06", "N 1.81 2.78 -0.06", "N 1.83 0.79 2.73", "N -1.44 -2.80 -0.01", "Ga -2.90 -0.16 -2.48", "Ga -3.13 -2.12 0.94", "Ga -1.35 1.02 0.94", "Ga -1.40 -2.91 -2.10", "Ga 0.23 -0.08 -2.12"], "next_state_found": {"method": "HSE06", "higher_by_eV": {"HSE06": 0.03}, "net_spin_μB": 0, "structure": "One In lies on a 4-fold site of Ga, with 4 N at 2.06 to 2.25 Å and 1 Ga at 2.61 Å. One Ga lies between the sites, with 3 N at 1.88 to 2.15 Å, 5 Ga at 2.29 to 2.70 Å and 1 In at 2.61 Å. Those two atoms are 2.61 Å apart. Of the host's other atoms, these have drawn apart: Ga–N from 1.95 to 3.15 Å."}}, {"method": "HSE06", "charge": 0, "stable_for_fermi_levels_eV": null, "net_spin_μB": 1, "structure": "One N lies between the sites, with 3 Ga at 1.76 to 1.89 Å and 1 In at 2.21 Å. One Ga lies 0.44 Å from a 4-fold site of N, with 1 N at 1.76 Å and 4 Ga at 2.23 to 2.66 Å. One In lies on a 4-fold site of Ga, with 5 N at 2.16 to 2.21 Å. Its largest moments, in μB, are 0.25 on Ga, 0.19 on Ga, 0.14 on N and 0.10 on Ga.", "energy_eV": {"HSE06": -5591.634}, "of_which_Kumagai_Oba_correction_eV": 0}, {"method": "HSE06", "charge": -1, "stable_for_fermi_levels_eV": [3.18, 3.2], "net_spin_μB": 0, "structure": "One N lies between the sites, with 3 Ga at 1.82 to 1.90 Å and 1 In at 2.19 Å. One Ga lies 0.30 Å from a 4-fold site of N, with 1 N at 1.82 Å and 4 Ga at 2.20 to 2.58 Å. One In lies on a 4-fold site of Ga, with 5 N at 2.16 to 2.21 Å.", "energy_eV": {"HSE06": -5588.714}, "of_which_Kumagai_Oba_correction_eV": -0.03, "nearest_atoms": ["N 0.00 0.77 -0.23", "Ga 0.01 -0.54 -1.49", "In -0.01 -0.23 1.72", "Ga -1.87 0.91 -0.47", "Ga 1.87 0.90 -0.47", "N 0.00 -2.36 1.37", "N 1.94 0.75 1.44", "N -1.95 0.76 1.43", "Ga 0.00 -0.23 -3.67", "Ga 0.01 -2.54 -0.55", "N -0.02 -0.30 3.92", "Ga 0.01 3.23 -0.64"]}, {"method": "HSE06", "charge": -2, "stable_for_fermi_levels_eV": null, "net_spin_μB": 1, "structure": "One N lies between the sites, with 4 Ga at 1.90 to 2.11 Å and 1 In at 2.22 Å. One Ga lies on a 4-fold site of N, with 1 N at 1.90 Å and 4 Ga at 2.19 to 2.44 Å. One In lies on a 4-fold site of Ga, with 5 N at 2.16 to 2.23 Å. Its largest moments, in μB, are 0.33 on Ga and 0.15 on N.", "energy_eV": {"HSE06": -5584.586}, "of_which_Kumagai_Oba_correction_eV": 0.262}], "search": {"charges_tried": [-3, -2, -1, 0, 1, 2, 3, 4, 5], "r2SCAN_relaxations_in_the_small_cell": 516, "r2SCAN_relaxations_in_the_main_cell": 48, "HSE06_relaxations": 19}, "host_crystal": {"lattice": "relaxed in r²SCAN", "primitive_cell_Å": ["3.1830 0.0000 0.0000", "-1.5915 2.7566 0.0000", "0.0000 0.0000 5.1833"], "atoms_Å": ["Ga 0.0000 1.8377 0.0001", "Ga 1.5915 0.9189 2.5917", "N 0.0000 1.8377 1.9530", "N 1.5915 0.9189 4.5447"], "static_permittivity_in_r2SCAN_xx_yy_zz": [9.6, 9.6, 10.6], "supercells": {"small": {"atoms": 72, "nearest_image_Å": 9.9}, "main": {"atoms": 156, "nearest_image_Å": 12.6, "matrix": [[3, -1, 1], [-2, -3, 2], [1, -2, -2]], "k_point": [0.23, 0.27, 0.25]}, "large": {"atoms": 312, "nearest_image_Å": 16.4}}}, "notes_on_the_results": {"notes_with_values_in_HSE06_unless_they_name_another_method": ["In_Ga–Ga_i(-1) has more of the host's atoms off their sites than at +3, so its further carriers may be held by the rearranged host as much as by the defect."]}, "run_times": ["search of many r²SCAN relaxations, four at a time, in the small cell, 13 runs (72 to 73 atoms): 571 to 1,672 s each on 16 vCPUs (AMD EPYC, Intel Xeon).", "r²SCAN relaxation, in the main cell, 49 runs: 49 to 439 s each on 8 vCPUs (AMD EPYC, Intel Xeon).", "HSE06 band edges, in the primitive cell (4 atoms): 11 s on 32 vCPUs (AMD EPYC).", "r²SCAN band edges, in the primitive cell, 2 runs (4 atoms): 6 to 9 s each on 32 vCPUs (AMD EPYC).", "HSE06 relaxation, in the main cell, 20 runs: 6 to 13 s each on one H100.", "r²SCAN relaxation, in the large cell: 58 s on 32 vCPUs (AMD EPYC).", "r²SCAN relaxation, in the large cell, 4 runs: 6 to 10 s each on one H100."]}